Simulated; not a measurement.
{"film": "amorphous Ga₂O₃", "guest": "Pt", "method": "Plane-wave PAW DFT in our DFT code, at Γ, in fixed periodic cells with one added atom of the guest. Many starts were proposed by a learned potential, and r²SCAN found every structure here, with a cutoff of 330 eV, coarse grids and a held total spin. Energies are single points at those structures, with a free spin and the program's search for lower electronic states, in r²SCAN, r²SCAN+rVV10 and PBEsol at 570 eV, and in HSE06 and DD-PBE0 at 510 eV. (The cutoffs are smooth, and the program's warnings quote their upper ends, 10% higher.) Another method may prefer another site, spin or path than r²SCAN's. DD-PBE0 is PBE0 with 1/ε∞ of exact exchange, here 0.29. A full shell with a wide gap was tested for a magnetic state only in r²SCAN. There is no spin–orbit coupling, and no thermal or zero-point term. A cell's highest filled and lowest empty Kohn–Sham levels are given where they lie at the guest, shifted for its images, which can put them outside the gap.", "cells": "The film is modelled by 6 periodic cells, with no surface, which were chosen from 8 for a low energy and a wide gap. First the learned potential PET-MAD-S 1.6 quenched them from the melt at a median rate of about 50 K/ps, with springs to keep hot anions from pairing. r²SCAN, in an earlier build of our DFT code, then aged each by keeping whichever of over 100 local disturbances lowered it, and r²SCAN+rVV10 relaxed it to zero stress. This record uses 2 of them.", "check_against_measurements": "We found no measured energy of solution or charge level to check these against. Ten ions' bonds in silica, two silicate glasses and As₂Se₃ were a mean of 3.7% from those in X-ray absorption, and mostly too long, which missed our mark of 3%. The measured ions have compensating charges nearby, which these lack, and six are in a glass of another composition.", "known_errors": "Cells scatter by a median 0.14 eV, and in 10 trials another seed's first search moved the stablest energy by a mean of 0.15 eV (each about 6% of a typical one), and at worst by 0.65 eV. In cells four times as large, 9 energies at charge +1 moved by a mean of 0.02 eV (about 1%), 16 at +2 by 0.10 eV (2%), and 10 at higher charges by 0.25 eV (5%), and at worst by 0.53 eV. About a tenth of charged sites have a potential that is centred away from the guest, and can be further off. VASP's r²SCAN, at the same structures, differed from 21 energies of solution by a mean of 0.04 eV (1.5%). A search twice as hard found a site over 0.1 eV lower for 16 of 81 charges, and ended that much higher for 3. Real films have rarer and deeper sites, and other defects, than a few small cells do, and their density may differ.", "film_alone": {"atoms_in_a_cell": {"Ga": 42, "O": 63}, "density_g_per_cm3": 5.33, "r²SCAN_permittivity_at_Γ_as_a_median_of_three_cells": {"static": 11.27, "optical": 3.47}, "gap_at_Γ_eV": {"r²SCAN": 2.6, "r²SCAN+rVV10": 2.55, "PBEsol": 1.95, "HSE06": 3.78, "DD-PBE0": 4.93}}, "definitions": "An energy of solution is that of moving one atom from its own crystal (fcc Pt, relaxed in each semilocal method on a dense mesh), or from the vacuum, to the lowest site found in a cell. Any electrons go to or from the middle of that method's gap. A real contact sets another Fermi level, and each eV higher adds the charge × 1 eV, so a negative energy needn't mean that the metal dissolves. A charge is the whole cell's, and needn't be the guest's oxidation state. Its images are corrected by Kumagai and Oba's scheme. Charges from −1 to +4 were tried. A learned potential relaxed over 100 starts in a cell, in its voids and its bonds, and at each charge r²SCAN relaxed the lowest few and some others. In cell 1 r²SCAN also started from low sites found there for Mn, Sn and Au. In cell 2 r²SCAN also started from low sites found there for Rh, Ru and Au. The guest replaces no atom, so a slow reaction with the film could end lower. A charge has values only if r²SCAN leaves no loose electron, hole or spin in the film in at least half of the cells, though the film's own bonds may take up or give a pair of electrons. A level under 0 or over the gap lies in a band. Two of the film's atoms count as bonded up to 0.33 Å over their covalent radii's sum, unless both are Si, Ge, B or P and they share two or more N, O or C neighbours. A bond is listed as broken or made only if their distance also changes by over 0.5 Å, and a metal's contacts with metals, Si or Ge aren't listed.", "stablest_charge_at_mid-gap": {"r²SCAN": "+2", "r²SCAN+rVV10": "+2", "PBEsol": "+2", "HSE06": "+2", "DD-PBE0": "+2"}, "its_mean_energy_of_solution_eV": {"from_its_crystal": {"r²SCAN": 0.18, "r²SCAN+rVV10": 0.06, "PBEsol": 0.24}, "from_the_free_atom": {"r²SCAN": -5.48, "r²SCAN+rVV10": -6.05, "PBEsol": -6.17, "HSE06": -5.38, "DD-PBE0": -5.53}}, "references'_moments_μB": {"the_free_atom": 2.0}, "mean_charge_levels_over_the_valence_edge_eV": {"r²SCAN": {"+4/+3": 0.14, "+3/+2": 0.5, "+2/0": 2.01}, "r²SCAN+rVV10": {"+4/+3": 0.16, "+3/+2": 0.5, "+2/0": 2.0}, "PBEsol": {"+4/+3": 0.25, "+3/+2": 0.31, "+2/0": 1.7}, "HSE06": {"+4/+3": 0.84, "+3/+2": 1.16, "+2/0": 2.99}, "DD-PBE0": {"+4/+3": 1.42, "+3/+2": 1.76, "+2/0": 3.67}}, "methods_agree_on": {"the_stablest_charge": true, "the_sign_from_its_crystal": true, "the_sign_from_the_free_atom": true}, "by_charge": {"0": {"mean_from_its_crystal_eV": {"r²SCAN": 1.6, "r²SCAN+rVV10": 1.5, "PBEsol": 1.69}, "mean_from_the_free_atom_eV": {"r²SCAN": -4.06, "r²SCAN+rVV10": -4.61, "PBEsol": -4.72, "HSE06": -3.18, "DD-PBE0": -3.12}, "r²SCAN_lowest_sites": {"cell 1": {"from_its_crystal_eV": 1.57, "film's_bonds_changed": {"broken": {"Ga–O": 3}, "made": {"Ga–O": 2}}, "neighbours_Å": "O 1.99, O 2.03, Ga 2.38", "guest's_Bader_charge_e": 0.17, "cell's_moment_μB": 0, "highest_filled_level": {"over_the_film's_valence_edge_eV": 1.7, "share_on_the_guest": 0.71}, "atoms_within_3.6_Å_of_the_guest_xyz": "O -1.59 0.27 -1.15; O 1.40 0.14 1.47; Ga 0.90 -0.81 -2.05; O -0.38 2.75 -1.05; O -1.24 0.97 2.54; Ga 0.64 1.45 2.58; Ga 1.00 -1.43 2.51; O -0.82 -2.06 2.18; O 0.50 1.12 -2.92; Ga -1.31 1.71 -2.36; O 2.79 -1.23 -1.58; Ga -2.64 -0.77 -2.19; O -1.70 -3.09 -0.23; O 0.87 -2.79 -2.00; Ga 1.30 2.65 -1.97"}, "cell 2": {"from_its_crystal_eV": 1.64, "film's_bonds_changed": {"broken": {"Ga–O": 7}, "made": {"Ga–O": 6}}, "neighbours_Å": "O 2.04, O 2.05, Ga 2.51, Ga 2.80, Ga 3.14", "guest's_Bader_charge_e": -0.02, "cell's_moment_μB": 0, "highest_filled_level": {"over_the_film's_valence_edge_eV": 1.64, "share_on_the_guest": 0.65}, "atoms_within_3.6_Å_of_the_guest_xyz": "O 0.39 -1.28 -1.54; O -0.33 1.25 1.60; Ga -1.94 -1.54 0.45; Ga -2.16 1.10 -1.39; Ga 1.46 0.95 2.20; O -2.44 -0.87 -1.26; O -0.91 -1.78 2.13; O 2.08 2.06 0.62; Ga -1.31 0.09 2.71; O 2.93 -0.57 -0.61; Ga -1.11 -1.22 -2.62; Ga 2.72 1.27 -0.92; O -0.88 2.62 -1.55; Ga 2.14 -1.91 -1.72; O 1.82 1.38 -2.50; O -1.27 0.65 -3.10; O -2.90 -0.25 1.89; O -3.02 1.74 0.17"}}}, "+2": {"mean_from_its_crystal_eV": {"r²SCAN": 0.18, "r²SCAN+rVV10": 0.06, "PBEsol": 0.24}, "mean_from_the_free_atom_eV": {"r²SCAN": -5.48, "r²SCAN+rVV10": -6.05, "PBEsol": -6.17, "HSE06": -5.38, "DD-PBE0": -5.53}, "r²SCAN_lowest_sites": {"cell 1": {"from_its_crystal_eV": 0.15, "charge_correction_in_that_eV": 0.36, "film's_bonds_changed": {"broken": {"Ga–O": 6}, "made": {"Ga–O": 3}}, "neighbours_Å": "O 1.99, O 2.00, O 2.01, O 2.08", "guest's_Bader_charge_e": 0.87, "cell's_moment_μB": 0, "highest_filled_level": {"over_the_film's_valence_edge_eV": 0.79, "share_on_the_guest": 0.63}, "atoms_within_3.6_Å_of_the_guest_xyz": "O -0.89 1.31 1.21; O 0.61 -1.45 -1.22; O 0.29 -1.39 1.43; O -0.44 1.44 -1.44; Ga -2.12 0.61 -1.69; Ga -0.91 2.74 -0.17; Ga 0.67 -2.86 0.21; O -2.72 -0.90 -0.83; Ga -1.01 -1.30 2.73; Ga 1.75 -0.97 -2.53; Ga -2.85 0.95 1.39; O -2.88 1.86 -0.40; O -1.15 -3.33 -0.23; O -2.73 -0.77 2.11"}, "cell 2": {"from_its_crystal_eV": 0.22, "charge_correction_in_that_eV": 0.44, "film's_bonds_changed": {"broken": {"Ga–O": 19}, "made": {"Ga–O": 14}}, "neighbours_Å": "O 1.98, O 1.99, O 2.01, O 2.01", "guest's_Bader_charge_e": 0.81, "cell's_moment_μB": 0, "highest_filled_level": {"over_the_film's_valence_edge_eV": 0.57, "share_on_the_guest": 0.5}, "atoms_within_3.6_Å_of_the_guest_xyz": "O 0.71 1.32 -1.30; O -0.63 -1.67 0.87; O -1.85 0.52 -0.59; O 1.92 -0.16 0.56; Ga -0.20 2.74 -0.52; Ga -2.20 -0.78 -1.80; Ga 2.84 -0.38 -1.00; Ga 0.58 0.37 -3.01; Ga -2.58 1.41 0.97; Ga -1.46 -1.28 2.41; Ga 2.23 -0.68 2.29; O -0.87 -0.80 -3.09; Ga -0.73 -3.23 -0.23; O -2.88 -0.34 1.75; O 0.58 -2.93 -1.60; O -1.81 3.04 0.31; O 2.27 -0.32 -2.72"}}}, "+3": {"mean_from_its_crystal_eV": {"r²SCAN": 0.98, "r²SCAN+rVV10": 0.83, "PBEsol": 0.91}, "mean_from_the_free_atom_eV": {"r²SCAN": -4.69, "r²SCAN+rVV10": -5.28, "PBEsol": -5.51, "HSE06": -4.64, "DD-PBE0": -4.82}, "r²SCAN_lowest_sites": {"cell 1": {"from_its_crystal_eV": 0.9, "charge_correction_in_that_eV": 1.06, "film's_bonds_changed": {"broken": {"Ga–O": 6}, "made": {"Ga–O": 3}}, "neighbours_Å": "O 1.90, O 1.91, O 2.00, O 2.07", "guest's_Bader_charge_e": 1.24, "cell's_moment_μB": 1.0, "guest's_Hirshfeld_moment_μB": 0.59, "highest_filled_level": {"over_the_film's_valence_edge_eV": -0.47, "share_on_the_guest": 0.49}, "lowest_empty_level": {"over_the_film's_valence_edge_eV": 0.39, "share_on_the_guest": 0.55}, "atoms_within_3.6_Å_of_the_guest_xyz": "O 0.65 -1.36 -1.16; O -0.92 1.25 1.13; O 0.23 -1.39 1.42; O -0.53 1.38 -1.44; Ga -2.26 0.65 -1.77; Ga -1.01 2.76 -0.22; O -2.74 -0.87 -0.84; Ga 0.63 -2.91 0.24; Ga -1.08 -1.29 2.72; Ga 1.70 -0.96 -2.62; Ga -2.98 0.96 1.37; O -2.95 1.88 -0.42; O -1.17 -3.31 -0.29; O -2.79 -0.75 2.08; O 3.56 -0.16 0.05"}, "cell 2": {"from_its_crystal_eV": 1.05, "charge_correction_in_that_eV": 1.13, "film's_bonds_changed": {"broken": {"Ga–O": 19}, "made": {"Ga–O": 13}}, "neighbours_Å": "O 1.90, O 1.94, O 1.96, O 1.97", "guest's_Bader_charge_e": 1.13, "cell's_moment_μB": 1.0, "guest's_Hirshfeld_moment_μB": 0.49, "lowest_empty_level": {"over_the_film's_valence_edge_eV": 0.22, "share_on_the_guest": 0.46}, "atoms_within_3.6_Å_of_the_guest_xyz": "O -0.65 -1.56 0.87; O 0.57 1.36 -1.25; O -1.82 0.51 -0.52; O 1.90 -0.12 0.53; Ga -2.21 -0.72 -1.82; Ga -0.18 2.91 -0.53; Ga 2.90 -0.34 -1.02; Ga -1.47 -1.19 2.47; Ga 0.58 0.43 -3.06; Ga -2.58 1.49 1.01; Ga 2.26 -0.58 2.29; O -0.86 -0.74 -3.07; Ga -0.75 -3.24 -0.25; O 0.58 -2.88 -1.58; O -2.87 -0.26 1.78; O 2.26 -0.23 -2.70; O -2.03 -2.52 -1.47; O -1.80 3.08 0.31"}}}, "+4": {"mean_from_its_crystal_eV": {"r²SCAN": 2.13, "r²SCAN+rVV10": 1.95, "PBEsol": 1.63}, "mean_from_the_free_atom_eV": {"r²SCAN": -3.53, "r²SCAN+rVV10": -4.16, "PBEsol": -4.78, "HSE06": -3.59, "DD-PBE0": -3.78}, "r²SCAN_lowest_sites": {"cell 1": {"from_its_crystal_eV": 2.03, "charge_correction_in_that_eV": 2.03, "film's_bonds_changed": {"broken": {"Ga–O": 8}, "made": {"Ga–O": 5}}, "neighbours_Å": "O 1.98, O 1.99, O 2.00, O 2.02, O 2.12, O 2.18", "guest's_Bader_charge_e": 1.6, "cell's_moment_μB": 0, "highest_filled_level": {"over_the_film's_valence_edge_eV": -1.08, "share_on_the_guest": 0.2}, "lowest_empty_level": {"over_the_film's_valence_edge_eV": 1.22, "share_on_the_guest": 0.43}, "atoms_within_3.6_Å_of_the_guest_xyz": "O -1.28 0.03 -1.51; O 0.36 -1.88 -0.54; O -1.65 -0.65 0.92; O -0.57 1.84 0.60; O 1.81 0.48 -1.00; O 1.25 0.44 1.74; Ga 1.80 -1.45 -1.70; Ga 1.25 2.33 1.19; Ga -2.34 1.42 1.44; Ga 0.11 -0.09 3.19; Ga -3.07 -0.87 -0.60; Ga -1.49 -2.25 1.95; O 0.85 -0.69 -3.22; Ga -0.98 -0.61 -3.20; O -3.27 1.05 -0.19; O 1.21 3.18 -0.69; Ga 1.90 2.06 -2.07; O -0.06 -1.88 3.00; Ga -0.84 -3.39 -0.85"}, "cell 2": {"from_its_crystal_eV": 2.24, "charge_correction_in_that_eV": 1.9, "film's_bonds_changed": {"broken": {"Ga–O": 22}, "made": {"Ga–O": 23}}, "neighbours_Å": "O 1.96, O 1.96, O 1.97, O 1.99, O 2.21", "guest's_Bader_charge_e": 1.5, "cell's_moment_μB": 0, "highest_filled_level": {"over_the_film's_valence_edge_eV": -1.12, "share_on_the_guest": 0.27}, "lowest_empty_level": {"over_the_film's_valence_edge_eV": 0.47, "share_on_the_guest": 0.46}, "atoms_within_3.6_Å_of_the_guest_xyz": "O 1.15 0.21 1.58; O 1.29 0.27 -1.45; O 1.20 -1.55 0.12; O -1.45 1.09 -0.82; O -1.80 -0.34 1.23; Ga -2.96 -0.02 -0.38; Ga -1.69 -2.36 1.01; O -2.50 -1.81 -0.61; O 1.63 2.77 0.03; Ga 2.40 -1.37 1.68; Ga 2.96 -0.79 -1.13; O -0.48 -2.27 2.42; Ga -1.14 2.82 -1.42; Ga 0.68 1.34 3.03; Ga 2.03 2.11 -1.80; Ga 1.02 -3.21 -0.89"}}}}, "charges_with_no_value": {"−1": "In r²SCAN an electron lies in the film, away from the guest, in most or all of the cells.", "+1": "In r²SCAN an electron lies in the film, away from the guest, in most or all of the cells."}, "doubts": ["Some of these results are doubtful; see the notes after them."], "notes_on_the_results": {"doubts": ["At charge 0 in cell 2, a site that was lower only by the film's own settling was passed over.", "At charge +2 in cell 2, the film ends 0.53 eV lower in r²SCAN once the guest is taken out again, and that gain isn't counted.", "At charge +3 in cell 2, the film ends 0.53 eV lower in r²SCAN once the guest is taken out again, and that gain isn't counted."]}, "run_times": ["the guest's starting places, by geometry alone, 2 runs: 5 s each on 4 vCPUs (AMD EPYC 9755).", "relaxations with a learned potential, and not DFT, 24 runs (106 atoms): 3 to 14 s each on one shared H100.", "relaxations at each charge, in r²SCAN at the searches' cutoff, in our DFT code, 2 runs (106 atoms): 164 to 172 s each on one H100.", "relaxations at each charge, in r²SCAN at the searches' cutoff, in our DFT code, 13 runs (106 atoms): 209 to 1,488 s each on 4 vCPUs (AMD EPYC, AMD EPYC 9755).", "single points in r²SCAN, then r²SCAN+rVV10, then PBEsol, with the search for lower states, in our DFT code, 12 runs (105 to 106 atoms): 54 to 343 s each on 8 vCPUs (AMD EPYC, AMD EPYC 9755).", "single points in HSE06, then DD-PBE0, with the search for lower states, in our DFT code, 2 runs (105 atoms): 13 s each on one H200.", "relaxations of the film with the guest taken out, in r²SCAN at the searches' cutoff, in our DFT code, 8 runs (105 atoms): 152 to 1,100 s each on 4 vCPUs (AMD EPYC 9755).", "single points in r²SCAN, with the search for lower states, in our DFT code, 8 runs (105 atoms): 80 to 256 s each on 8 vCPUs (AMD EPYC 9755).", "single points in HSE06, then DD-PBE0, with the search for lower states, in our DFT code, 10 runs (106 atoms): 28 to 42 s each on one H100.", "the free atom in r²SCAN, in our DFT code (1 atoms): 597 s on 8 vCPUs (Intel Xeon).", "the free atom in r²SCAN+rVV10, in our DFT code (1 atoms): 1,055 s on 8 vCPUs (Intel Xeon).", "the free atom in PBEsol, in our DFT code (1 atoms): 42 s on 8 vCPUs (AMD EPYC).", "the free atom in HSE06, in our DFT code (1 atoms): 280 s on 8 vCPUs (Intel Xeon).", "the free atom in DD-PBE0, in our DFT code (1 atoms): 168 s on 8 vCPUs (AMD EPYC 9755).", "the guest's own crystal, relaxed in r²SCAN, in our DFT code (1 atoms): 18 s on 8 vCPUs (Intel Xeon).", "the guest's own crystal, relaxed in r²SCAN+rVV10, in our DFT code (1 atoms): 19 s on 8 vCPUs (Intel Xeon).", "the guest's own crystal, relaxed in PBEsol, in our DFT code (1 atoms): 13 s on 8 vCPUs (Intel Xeon)."]}